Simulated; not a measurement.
{"what": "The least recoil energy that knocks MoF off a surface, as in sputtering and in the ion step of plasma atomic layer etching", "surface": "a monolayer of MoS₂, then modified (S replaced by F: 2 in the cell, or 1.4 per nm²)", "kick": "It's given to the group MoF, led by its Mo, with ligands that it shared with its neighbours, along the outward normal. All its atoms get the same velocity, whereas a real collision usually hits one. Of a recoil of the Mo alone, only 83% would be the motion of the group as a whole, so its threshold could be quite different.", "series": "Other records change the material, its ending, the modifier, its coverage, the kicked atoms or the angle.", "method": "Born–Oppenheimer molecular dynamics in plane-wave PAW DFT, with r²SCAN in VASP, a cutoff of 400 eV and no dipole correction. It has Γ alone, Gaussian smearing of 0.08 eV, whose free energy it follows, and the PAW files F, Mo and S.", "search": "The kicked atoms are given one common velocity, and the rest start still, at 0 K. Velocity Verlet moves them on VASP's forces, with no thermostat and a time step that keeps each move under about 0.1 Å. As bonds stretch, the electrons are solved again from spin-polarised starts, and a lower state is taken. A trial near the threshold then goes back to about where that state became the lower. The energy that it still gains is added to the outward motion of the kicked atoms and their ligands. A trial ends once the leading atom has turned back, or has come clear, with whatever it carries, by 2.5 Å more than the covalent radii's sum and at least 4 Å, or by 0.8 Å less once it's over the whole slab and pulled by under 0.2 eV/Å. One that does neither in 1.6 ps or 700 steps, or that nears the slab's next image, counts as not leaving. One that is clear counts as leaving if it has energy to spare. That is its kinetic energy along the normal, less the binding that remains and the numerical drift of the total energy, of which a hot molecule, or one with atoms that weren't kicked, is charged only its rise's share. The binding comes from the slab and the fragment calculated apart, each neutral and as it stands. Kicks are tried until one that takes it off and one that doesn't lie within 6%. That assumes that a stronger kick never does less, which can fail where the atom runs into others or can take them with it. Where that seemed likely, a weaker kick was tried too.", "limits": "This is one site and one direction, and counts only the first flight. What leaves is taken to be neutral, and the electrons stay in their lowest state that was found. Their total spin is free to change, which a real flight may be too quick for, and would then cost more. There are no vibrations, which would spread the threshold, and no spin–orbit coupling, which would lower it for a heavy open-shell atom. It isn't the ion energy at which sputtering begins, since an ion passes on only part of its energy, and that has to be turned outwards.", "check_against_measurements": "Three thresholds in r²SCAN were checked against electron-beam damage. A threshold's largest part is the energy to free an atom, which was checked by 24 elements' cohesive energies, without zero-point or spin–orbit terms. In r²SCAN those are a mean of 0.36 eV (6%) off, and the differences between elements 0.51 eV (25%), of which 94% have the right sign. The three thresholds meet the marks that were set beforehand, and those differences miss theirs, of 20%. Neither check has a surface of this sort, so it's unchecked.", "slab": "Mo₁₆F₂S₃₀, over 140 Å². The sheet has the bulk crystal's lattice, and hangs free. The modified layer is the lowest, in r²SCAN+rVV10 in our DFT code, of those that learned potentials proposed after 9,217 trial structures. A plasma leaves a layer that is less ordered, and often thicker. Its lattice is r²SCAN+rVV10's, from our DFT code. Its free atoms were relaxed in r²SCAN in VASP, to a largest force of 0.04 eV/Å.", "threshold_in_r²SCAN": {"eV": 15.3, "between_eV": [14.9, 15.72], "found": "as the middle of those two kicks, to within 2.7%", "the_Mo_leaves_just_above_it_as": "MoF", "ratio_to_the_frozen_removal_energy": 1.32}, "the_kicked_atoms": {"about": "In r²SCAN, before the kick. Bonds are judged by distance, up to 1.25 times the covalent radii's sum, but none is counted between a compound's cations, and only one for an H on a non-metal. Bader's charges scatter by about 0.1 e between like atoms.", "kicked_mass_Da": 114.9, "depth_of_the_Mo_under_the_highest_atom_Å": 1.58, "bonds_to_the_rest_Å": {"Mo–S": [2.38, 2.4, 2.4, 2.4, 2.42], "F–Mo": [2.17, 2.6]}, "bonds_within_the_group_Å": {"Mo–F": [2.16]}, "in_the_way": "Going straight, a kicked Mo would pass 1.82 Å from S 34. They're 2.39 Å apart at rest, and their covalent radii sum to 2.59. So it probably has to squeeze past, and the threshold may not be a measure of its bonds alone.", "Bader_charges_e": {"the_kicked_Mo": 1.21, "the_whole_group": 0.52, "mean_of_the_atoms_that_hold_it": {"Mo": 1.18, "S": -0.56}}, "the_slab's_gap_on_these_k_points_eV": 0.64}, "frozen_removal_energy": {"about": "The energy to take the kicked atoms far away with every atom frozen, theirs and the slab's, as single points on the r²SCAN structure. The slab and the free atoms are each neutral, and each the lowest that a few starting spins led to. The other methods start from r²SCAN's electronic states, and only rVV10 has long-range dispersion. Nothing relaxes, so it's more than a desorption energy.", "eV": {"r²SCAN": 11.63, "r²SCAN+rVV10": 12.05, "PBEsol": 13.08, "RPBE": 10.63, "HSE06": 11.38}, "the_methods": "agree that it costs energy", "spread_eV": 2.45, "spread_%_of_r²SCAN's": 21.1, "moments_in_r²SCAN_μB": {"free MoF": 5, "the slab that is left": 3.0}}, "trials_in_r²SCAN": [{"kick_eV": 14.9, "outcome": "the Mo turned back", "after_fs": 485, "steps_calculated": 164, "highest_rise_of_the_group's_centre_Å": 5.93, "gained_by_changes_of_spin_state_eV": 0.04, "drift_of_the_total_energy_%_of_the_kick": 0.8}, {"kick_eV": 15.72, "outcome": "MoF leaves", "after_fs": 316, "steps_calculated": 114, "highest_rise_of_the_group's_centre_Å": 6.31, "kinetic_energy_along_the_normal_eV": 0.42, "binding_that_remains_eV": 0.17, "spare_eV": 0.18, "gained_by_changes_of_spin_state_eV": 0.04, "drift_of_the_total_energy_%_of_the_kick": 0.6}, {"kick_eV": 16.58, "outcome": "MoF leaves", "after_fs": 269, "steps_calculated": 103, "highest_rise_of_the_group's_centre_Å": 6.26, "kinetic_energy_along_the_normal_eV": 0.82, "binding_that_remains_eV": 0.19, "spare_eV": 0.55, "gained_by_changes_of_spin_state_eV": 0.02, "drift_of_the_total_energy_%_of_the_kick": 0.7}], "the_slowest_flight_that_left": {"about": "In r²SCAN, after the kick of 15.72 eV. The rise, the kinetic energy and the pull are along the normal, for the centre of mass of the kicked atoms with any ligands that hung on them, less any that have broken away. Their moment is that within the PAW spheres, which hold only part of it.", "columns": ["fs", "rise_Å", "kinetic_energy_eV", "the_cell's_potential_energy_eV", "pull_back_eV_per_Å", "moment_μB"], "rows": [[10.24, 0.51, 12.65, 2.87, 10.68, 0.0], [22.61, 1.01, 7.38, 5.65, 7.63, 1.23], [40.31, 1.57, 5.52, 7.03, 0.92, 2.38], [54.83, 2.01, 5.33, 8.55, 0.32, 2.64], [73.6, 2.56, 4.94, 8.65, 1.09, 2.74], [91.1, 3.05, 4.29, 8.24, 1.42, 2.59], [109.09, 3.51, 3.56, 9.31, 1.86, 2.63], [132.84, 4.05, 2.65, 10.98, 1.69, 3.42], [158.99, 4.55, 1.71, 11.79, 1.64, 3.62], [191.4, 5.04, 1.1, 11.18, 1.0, 3.9], [230.63, 5.51, 0.7, 12.12, 0.68, 3.9], [282.94, 6.02, 0.49, 11.72, 0.22, 3.93]], "hardest_pull_eV_per_Å": 11.65, "at_a_rise_of_Å": 0.68, "as_MoF_comes_clear": {"angle_from_the_normal_deg": 51, "kinetic_energy_of_its_sideways_motion_eV": 0.64, "kinetic_energy_of_its_rotation_and_vibration_eV": 0.2, "kinetic_energy_of_the_slab_eV": 2.08, "largest_move_of_an_atom_of_the_slab_Å": 2.16}}, "tests_of_the_method": {"The frozen removal energy in r²SCAN on a shifted 2×2 mesh": {"eV": 11.5, "difference_eV": -0.13, "difference_%": -1.1}}, "structure": {"about": "In Å, with atoms counted from 0.", "cell": [[12.693, 0.0, 0.0], [-6.346, 10.992, 0.0], [0.0, 0.0, 17.1]], "symbols": ["S", "S", "S", "S", "S", "S", "S", "S", "S", "S", "S", "S", "S", "S", "S", "S", "Mo", "Mo", "Mo", "Mo", "Mo", "Mo", "Mo", "Mo", "Mo", "Mo", "Mo", "Mo", "Mo", "Mo", "Mo", "Mo", "S", "S", "S", "S", "S", "S", "S", "S", "S", "S", "S", "S", "S", "F", "S", "F"], "positions": [[1.585, 0.908, 2.034], [0.011, 3.634, 2.015], [-1.586, 6.284, 1.872], [-3.134, 9.191, 2.006], [4.76, 0.897, 2.023], [3.18, 3.669, 2.014], [1.597, 6.41, 1.956], [-0.038, 9.191, 2.006], [7.935, 0.908, 2.034], [6.34, 3.669, 2.015], [4.76, 6.447, 2.02], [3.154, 9.214, 2.038], [11.106, 0.92, 2.049], [9.509, 3.634, 2.016], [7.923, 6.41, 1.957], [6.366, 9.213, 2.037], [0.007, 1.834, 3.602], [-1.586, 4.561, 3.549], [-3.065, 7.277, 3.396], [-4.723, 10.092, 3.585], [3.182, 1.838, 3.584], [1.581, 4.593, 3.552], [-0.108, 7.277, 3.396], [-1.586, 10.12, 3.589], [6.338, 1.838, 3.585], [4.76, 4.602, 3.571], [3.15, 7.364, 3.561], [1.55, 10.092, 3.586], [9.513, 1.834, 3.603], [7.939, 4.592, 3.553], [6.37, 7.364, 3.562], [4.76, 10.094, 3.612], [1.609, 0.915, 5.147], [1.481, 6.492, 5.045], [7.911, 0.916, 5.148], [11.107, 0.934, 5.166], [4.76, 0.916, 5.154], [3.131, 9.17, 5.14], [3.167, 3.698, 5.125], [0.005, 3.69, 5.132], [6.389, 9.17, 5.14], [-6.34, 3.698, 5.126], [4.76, 6.449, 5.113], [-1.586, 6.474, 5.09], [-3.177, 3.69, 5.132], [-3.159, 9.389, 4.894], [8.039, 6.492, 5.045], [-0.015, 9.392, 4.895]], "held_atoms": [], "kicked_atoms": [27, 47], "direction_of_the_kick": [0, 0, 1], "moves_of_over_0.2_Å_by_the_end_of_the_trial_at_15.72_eV": {"S 0": [-0.05, -0.05, 0.43], "S 1": [-0.14, -0.04, 0.53], "S 2": [-0.21, 0.11, 0.61], "S 3": [-0.08, -0.11, 0.48], "S 4": [-0.04, 0.02, 0.49], "S 5": [-0.15, -0.18, 0.48], "S 6": [-0.04, -0.26, 0.47], "S 7": [0.49, 0.25, 2.09], "S 8": [-0.15, 0.24, 0.45], "S 9": [0.0, 0.06, 0.48], "S 10": [0.04, -0.13, 0.31], "S 11": [0.19, -0.41, 0.04], "S 12": [-0.13, -0.06, 0.38], "S 13": [-0.06, 0.15, 0.54], "S 14": [0.11, 0.02, 0.5], "S 15": [0.04, -0.14, 0.31], "Mo 16": [-0.12, -0.14, 0.44], "Mo 17": [-0.11, 0.03, 0.55], "Mo 18": [-0.16, 0.01, 0.75], "Mo 19": [-0.08, -0.09, 0.36], "Mo 20": [-0.12, -0.13, 0.53], "Mo 21": [-0.1, -0.15, 0.53], "Mo 22": [0.04, -0.03, 0.41], "Mo 23": [-0.05, -0.02, 0.33], "Mo 24": [-0.17, 0.12, 0.6], "Mo 25": [-0.08, -0.03, 0.36], "Mo 26": [0.04, -0.18, 0.35], "Mo 27": [1.03, 1.18, 6.25], "Mo 28": [-0.12, 0.07, 0.46], "Mo 29": [-0.06, 0.09, 0.56], "Mo 30": [-0.01, -0.11, 0.38], "Mo 31": [-0.04, -0.16, 0.24], "S 32": [-0.17, -0.19, 0.46], "S 33": [-0.02, -0.06, 0.44], "S 34": [-0.04, -0.15, 0.38], "S 35": [-0.2, -0.21, 0.34], "S 36": [-0.13, -0.23, 0.55], "S 37": [-0.15, -0.03, 0.23], "S 38": [-0.04, -0.07, 0.51], "S 39": [-0.13, -0.18, 0.47], "S 40": [-0.04, -0.12, 0.33], "S 41": [-0.12, 0.1, 0.48], "S 42": [0.0, -0.12, 0.38], "S 43": [0.08, 0.04, 0.53], "S 44": [-0.12, 0.0, 0.55], "F 45": [0.04, -0.25, 0.4], "S 46": [-0.21, -0.04, 0.67], "F 47": [2.95, 1.06, 6.61]}}, "run_times": ["r²SCAN relaxation in VASP (48 atoms): 543 s on 16 vCPUs (Intel Xeon).", "single point in VASP (r²SCAN), 6 runs (46 to 48 atoms): 66 to 879 s each on 16 vCPUs (AMD EPYC, Intel Xeon).", "single points of a free atom or molecule in VASP, in several spin states (r²SCAN), 3 runs (2 atoms): 299 to 509 s each on 16 vCPUs (Intel Xeon).", "a leg of a r²SCAN trajectory in VASP, 11 runs (48 atoms): 944 to 4,788 s each on 16 vCPUs (AMD EPYC, Intel Xeon).", "single points in VASP (r²SCAN, r²SCAN+rVV10, PBEsol, RPBE), 2 runs (46 to 48 atoms): 111 to 336 s each on 16 vCPUs (Intel Xeon).", "single points of a free atom or molecule in VASP, in several spin states (r²SCAN, r²SCAN+rVV10, PBEsol, RPBE) (2 atoms): 320 s on 16 vCPUs (Intel Xeon).", "r²SCAN single point in VASP, with Bader's charges by critic2 (48 atoms): 126 s on 16 vCPUs (Intel Xeon).", "single points in VASP (r²SCAN, HSE06), 2 runs (46 to 48 atoms): 266 to 1,130 s each on 16 vCPUs (AMD EPYC).", "single points of a free atom or molecule in VASP, in several spin states (r²SCAN, HSE06) (2 atoms): 496 s on 16 vCPUs (AMD EPYC)."]}